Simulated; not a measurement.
{"formula": "Pb7O4(BO3)Br3", "space_group": "C2/c", "property": "relaxed structure and ground state", "method": {"name": "PBE0", "program": "dft", "in_general": "The crystal is relaxed with density functional theory in a plane-wave PAW code, using PBE0, a hybrid functional with a quarter of exact exchange, with spin. DFT starts from a learned potential's guess (PET-MAD or PET-OMat) where that lies near the starting structure, and from the starting structure too where the guess goes far. A few collinear magnetic orders are tried wherever a moment survives, and the relaxation keeps the starting symmetry unless such an order lowers it. All this is at 0 K, for perfectly ordered crystals, without zero-point energy, spin–orbit coupling, a Hubbard U or long-range dispersion forces. Here r²SCAN relaxes each crystal first and searches its magnetic orders. PBE0 then relaxes it again on a coarser k-mesh, and its energy is corrected to the usual mesh by the change that r²SCAN shows between the two. In HSE06, where we tested it, that leaves an error of about 2 meV per atom in an insulator, and up to 20 in a metal. Where both functionals give a crystal no moments and a gap of over 0.15 eV, and r²SCAN shows that the coarser mesh displaces its structure, that is corrected in the same way.", "caveats": ["Here k is in the reciprocal axes of the conventional cell. PBE0 is meant for wide gaps. In our tests, those that it put under 5 eV were 0.5 eV too wide on average, though ZnO's and AgCl's were a little too narrow.", "Spin–orbit coupling, which is left out, may narrow this gap. In our tests on 186 insulators with lead, pooled over methods from PBE and r²SCAN to hybrids and G₀W₀, it took 0.3 eV off the gap in the median, and up to 1.4."]}, "structure": {"cell": {"a": 16.705, "b": 8.932, "c": 21.757, "beta": 98.58}, "sites": [["Pb", "8f", 0.0316, 0.1526, 0.9493], ["Pb", "8f", 0.0383, 0.2404, 0.1132], ["Pb", "8f", 0.109, 0.4612, 0.5146], ["Pb", "8f", 0.1133, 0.3701, 0.6795], ["Pb", "8f", 0.146, 0.2287, 0.2839], ["Pb", "8f", 0.1856, 0.0665, 0.578], ["Pb", "8f", 0.2346, 0.168, 0.8553], ["B", "8f", 0.2168, 0.0046, 0.7137], ["O", "8f", 0.0153, 0.3473, 0.0191], ["O", "8f", 0.064, 0.0444, 0.0502], ["O", "8f", 0.1003, 0.2624, 0.5877], ["O", "8f", 0.1416, 0.4222, 0.1229], ["O", "8f", 0.1903, 0.1084, 0.1726], ["O", "8f", 0.2287, 0.0266, 0.2767], ["O", "8f", 0.2301, 0.1456, 0.6924], ["Br", "4c", 0.25, 0.25, 0], ["Br", "4e", 0, 0.9794, 0.25], ["Br", "8f", 0.0708, 0.4609, 0.8488], ["Br", "8f", 0.1697, 0.1399, 0.4147]], "relaxed_in": "PBE0", "starting_structure": "a measured one from the Crystallography Open Database", "before_relaxation": {"space_group": "C2/c", "cell": {"a": 16.197, "b": 8.928, "c": 21.278, "beta": 97.88}, "sites": [["Pb", "8f", 0.0327, 0.1523, 0.9465], ["Pb", "8f", 0.0384, 0.2387, 0.1143], ["Pb", "8f", 0.1122, 0.4602, 0.5144], ["Pb", "8f", 0.1144, 0.3654, 0.6833], ["Pb", "8f", 0.1393, 0.2347, 0.2827], ["Pb", "8f", 0.1901, 0.0647, 0.5756], ["Pb", "8f", 0.2295, 0.1655, 0.8533], ["B", "8f", 0.2165, 0.0036, 0.716], ["O", "8f", 0.0158, 0.3455, 0.0181], ["O", "8f", 0.066, 0.0442, 0.0491], ["O", "8f", 0.1024, 0.2611, 0.5892], ["O", "8f", 0.1428, 0.4212, 0.1253], ["O", "8f", 0.1899, 0.1037, 0.1706], ["O", "8f", 0.2286, 0.0388, 0.279], ["O", "8f", 0.2336, 0.1463, 0.6986], ["Br", "4c", 0.25, 0.25, 0], ["Br", "4e", 0, 0.9516, 0.25], ["Br", "8f", 0.0765, 0.4611, 0.8505], ["Br", "8f", 0.1693, 0.1418, 0.417]]}}, "values": {"volume_Å3_per_atom": 22.29, "density_g_per_cm3": 7.5, "formation_energy_eV_per_atom": -1.333, "band_gap_eV": 3.62, "least_direct_gap_eV": 3.67, "magnetic_order": "none"}, "measured": ["Measured at an unlisted temperature: a = 16.197 Å, b = 8.928 Å, c = 21.278 Å and β = 97.88° (Dong et al., Inorganic Chemistry, 2013; COD 4336254). The relaxed volume is 5.3% larger. In the measured cell, the relaxed fractional coordinates put every atom within 0.25 Å of its measured place."], "notes_on_the_results": {"notes": ["Relaxed Pb₇O₄(BO₃)Br₃: space group C2/c, 72 atoms in the primitive cell, 22.29 Å³ per atom, 7.50 g/cm³", "Neighbours: Pb1 has 4 O at 2.35 to 2.44 Å, 7 Pb at 3.64 to 3.93 Å and 3 Br (2 at 3.64 and 1 at 3.75 Å) [1 more Br at 4.45 Å]. Pb2 has 4 O (3 at 2.24 to 2.36 and 1 at 2.92 Å), 3 Br (1 at 3.40, 1 at 3.55 and 1 at 3.91 Å) and 9 Pb at 3.64 to 4.07 Å [1 more Br at 4.60 Å]. Pb3 has 4 O (2 at 2.33, 1 at 2.40 and 1 at 2.56 Å) and 2 Br at 3.54 and 3.64 Å [2 more Br at 3.83 to 3.89 Å]. Pb4 has 4 O (2 at 2.20 to 2.31 and 2 at 2.78 to 2.82 Å, the nearest two 82° apart) and 1 Br at 3.15 Å. Pb5 has 3 O (1 at 2.29, 1 at 2.34 and 1 at 2.85 Å, the nearest two 83° apart) and 3 Br (1 at 2.92, 1 at 3.30 and 1 at 3.43 Å). Pb6 has 4 O (2 at 2.26 to 2.29 and 2 at 2.58 to 2.59 Å, the nearest two 79° apart) and 3 Br (2 at 3.55 and 1 at 3.58 Å) [1 more Br at 4.25 Å]. Pb7 has 3 O (1 at 2.20, 1 at 2.43 and 1 at 2.48 Å) and 3 Br (1 at 3.21, 1 at 3.29 and 1 at 3.77 Å) [1 more O at 3.54 Å]. B has 3 O (1 at 1.37 and 2 at 1.38 Å). O1, O2 and O3 have 4 Pb at 2.20 to 2.44 Å. O4 has 4 Pb at 2.20 to 2.56 Å. O5 has 1 B at 1.38 Å and 4 Pb at 2.48 to 2.92 Å. O6 has 1 B at 1.38 Å and 3 Pb (1 at 2.29, 1 at 2.43 and 1 at 2.82 Å). O7 has 1 B at 1.37 Å and 3 Pb (1 at 2.34, 1 at 2.59 and 1 at 2.78 Å). Br1 has 8 Pb at 3.21 to 3.75 Å. Br2 has 4 Pb (2 at 3.30 and 2 at 3.91 Å, the nearest two 95° apart). Br3 has 6 Pb at 3.15 to 3.77 Å. Br4 has 6 Pb (1 at 2.92 and 5 at 3.29 to 3.64 Å). The shortest Pb–B distance is 2.94 Å.", "Formation energy: −1.333 eV per atom, from fcc Pb (space group Fm-3m), α-rhombohedral B (space group R-3m), O₂ molecules and solid Br₂ (space group Cmce).", "Magnetism: no moments.", "r²SCAN had relaxed the crystal to 21.82 Å³ per atom.", "Band gap (PBE0): 3.62 eV, indirect, from a point near k = (0.18, 0.38, −0.03) to Γ. At their nearest, the two edges' k-points lie 0.28 Å⁻¹ apart. The least direct gap is 3.67 eV, at Γ. Spin–orbit coupling, which is left out, may narrow this gap. In our tests on 186 insulators with lead, pooled over methods from PBE and r²SCAN to hybrids and G₀W₀, it took 0.3 eV off the gap in the median, and up to 1.4. On this structure r²SCAN's gap is 2.42 eV, and its least direct gap is 2.47 eV. Here k is in the reciprocal axes of the conventional cell. PBE0 is meant for wide gaps. In our tests, those that it put under 5 eV were 0.5 eV too wide on average, though ZnO's and AgCl's were a little too narrow."]}, "run_times": {"this_calculation": ["The learned potential PET-MAD, first guess at the structure, which DFT may not use (72 atoms): 17 s on 4 vCPUs (AMD EPYC).", "r²SCAN single point, 3 runs (72 atoms): from 18 s (4 k-points) to 53 s (30 k-points) on 16 vCPUs (AMD EPYC), summing to 99 s.", "r²SCAN relaxation, 2 runs (72 atoms): 48 s (30 k-points, 2 steps) and 90 s (9 k-points, 10 steps) on 16 vCPUs.", "PBE0 relaxation (72 atoms, 4 k-points, 9 steps): 4.1 min on 32 vCPUs (Intel Xeon).", "r²SCAN single point with band energies, 3 runs (72 atoms, 9 k-points): from 31 s (bands at 13 k-points) to 71 s (bands at 32 k-points) on 16 vCPUs (AMD EPYC), summing to 2.6 min.", "PBE0 single point with band energies (72 atoms, 4 k-points, bands at 1 k-point): 2.4 min on 32 vCPUs (Intel Xeon).", "Together these used 5.2 vCPU-hours."]}}